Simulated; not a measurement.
{"formula": "AgCu3In4Te8", "space_group": "P1", "property": "band gap", "method": {"name": "HSE06, without phonons or spin–orbit coupling, but for the values that name the coupling", "program": "dft", "known_error": "In our tests on 80 compounds of Cu or Ag, HSE06 missed the measured gap by 0.35 eV on average, and was usually too narrow."}, "notes": ["Whether the gap is direct is left open, since the calculated cell is nearly 2 copies of a smaller one, whose bands it folds together.", "The change that spin–orbit coupling makes to the gap is from HSE06 made self-consistent with it.", "The remaining notes are on the crystal's structure and ground state.", "The ground state's two gaps alone don't show whether spin–orbit coupling has inverted the bands."], "values": {"band_gap_eV": 1.0, "gap_type": null, "least_direct_gap_eV": null, "band_gap_with_spin_orbit_eV": 0.75}, "structure": {"cell": {"a": 6.255, "b": 7.669, "c": 11.719, "alpha": 77.33, "beta": 74.52, "gamma": 65.94}, "sites": [["Ag", "1a", 0, 0, 0], ["Cu", "1a", -0.002, 0.5024, 0.4978], ["Cu", "1a", 0.7463, 0.1274, 0.3798], ["Cu", "1a", 0.7517, 0.6254, 0.8675], ["In", "1a", 0.2471, 0.3764, 0.1273], ["In", "1a", 0.2506, 0.8768, 0.6197], ["In", "1a", 0.5002, 0.2561, 0.7444], ["In", "1a", 0.4981, 0.7466, 0.2529], ["Te", "1a", 0.0875, 0.813, 0.4357], ["Te", "1a", 0.1013, 0.3305, 0.9322], ["Te", "1a", 0.3682, 0.2085, 0.5452], ["Te", "1a", 0.4005, 0.6872, 0.0475], ["Te", "1a", 0.6386, 0.064, 0.1994], ["Te", "1a", 0.6573, 0.5658, 0.6828], ["Te", "1a", 0.8674, 0.9218, 0.8163], ["Te", "1a", 0.8731, 0.4206, 0.3301]], "relaxed_in": "r²SCAN+rVV10", "starting_structure": "a calculated one from the Materials Project"}, "ground_state": {"method": "r²SCAN+rVV10", "program": "dft", "energy_above_hull_meV_per_atom": 2, "band_gap_eV": 0.46, "band_gap_with_spin_orbit_eV": 0.28, "magnetic_order": "none"}, "run_times": {"this_property": ["HSE06 single point with band energies, 2 runs (16 atoms): 56 s (24 k-points, bands at 3 k-points) and 86 s (32 k-points, bands at 5 k-points) on 32 vCPUs (AMD EPYC).", "HSE06 single point with band energies (16 atoms, 12 k-points, bands at 4 k-points): 58 s on 16 vCPUs (AMD EPYC).", "HSE06 single point, 2 runs (16 atoms): 2.5 min (24 k-points) and 6.6 min (32 k-points) on 32 vCPUs (AMD EPYC).", "HSE06+SOC single point (16 atoms, 24 k-points): 4.5 min on 32 vCPUs (AMD EPYC).", "HSE06+SOC single point with band energies (16 atoms, 24 k-points, bands at 7 k-points): 39 min on 8 vCPUs (AMD EPYC).", "Together these used 14 vCPU-hours."]}}